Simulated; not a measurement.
{"formula": "Rb2Hg2PuTe4", "space_group": "C2/m", "property": "relaxed structure and formation energy", "method": {"name": "r²SCAN+rVV10", "program": "dft", "known_error": "On compounds of Pa to Cm in our tests, with or without rVV10, it missed over 50 measured formation enthalpies by 0.07 to 0.08 eV per atom and 147 volumes by 2.2% on average."}, "notes": ["A learned potential took the relaxation's first steps, and DFT finished it. No distortion of lower symmetry was looked for, except any that an order of spins or orbitals brings, so the crystal may be unstable against one.", "The values with spin–orbit coupling rest on a further run, with no atom moved and the spins started along c. All the others leave it out. With Pa to Cm we haven't tested the coupling's effect on the formation energy against measurement, and it can differ much between functionals and between programs.", "The hull is built from a list of measured and predicted phases of these elements, in the same method. Most of those were relaxed by a learned potential and then loosely by DFT, which in a few left the potential's cell as it was.", "In our tests the cohesive energies of Th to Cm missed by up to 1 eV per atom.", "The density takes Pu's mass number as 244.", "The states at the Fermi level are averaged over about 0.1 eV.", "A label such as Te1 counts that element's sites, in the structure's order.", "Our list of phases has no other structure of this formula, so none was compared.", "A partly filled 5f shell has several states in r²SCAN, and a calculation can end in one that is up to 0.1 eV per atom above the lowest, with another gap and another ranking of the magnetic orders. In our tests, r²SCAN's volumes for metals with moments on plutonium ran from 6% too small to 10% too large.", "The moments on plutonium are the spins alone, without the orbital moment, which opposes the spin and is usually as large or larger. The real moments on plutonium, and their order, may be quite different, and in many such metals they vanish. With five 5f electrons plutonium's real moment is about 1 μB at most, and with six it is zero, so a larger spin here doesn't mean a larger real moment.", "Plutonium has no stable isotope, so this crystal is radioactive.", "DFT can miss strong correlation in the 5f bands of plutonium, so the real states at the Fermi level may be quite different.", "r²SCAN+rVV10 can give a metal moments that are too large, or that the real one lacks, and can choose the wrong order."], "caution": "Some of these results are doubtful; see the notes after them.", "values": {"formation_energy_eV_per_atom": -0.889, "energy_above_hull_meV_per_atom": 57, "cohesive_energy_eV_per_atom": 2.76, "band_gap_eV": 0.0, "states_at_fermi_level_per_eV_per_atom": 0.39, "unenhanced_sommerfeld_coefficient_mJ_per_K2_per_mol_of_atoms": 0.92, "density_g_per_cm3": 6.85, "volume_Å3_per_atom": 35.75, "magnetic_order": "ferromagnetic", "kind_of_order_is_decided_in_this_method": false, "net_moment_μB_per_formula_unit": 5.48, "formation_energy_with_spin_orbit_eV_per_atom": -0.874, "band_gap_with_spin_orbit_eV": 0.0, "states_at_fermi_level_with_spin_orbit_per_eV_per_atom": 0.41, "dimensions_of_bonding": 3, "is_polar": false, "nearest_neighbours_Å": {"Hg–Te": 2.85, "Pu–Te": 3.21, "Rb–Te": 3.72}, "neighbours": {"Rb": "7 Te at 3.72 to 3.87 Å", "Hg": "4 Te (1 at 2.85, 2 at 2.90 and 1 at 3.04 Å), 2 Hg at 3.66 Å and 2 Pu at 3.69 Å [HgTe₄ tetrahedron, angles 104 to 114°]", "Pu": "6 Te (4 at 3.21 and 2 at 3.26 Å) and 4 Hg at 3.69 Å [PuTe₆ octahedron, angles 84 to 96°]", "Te1": "3 Hg (2 at 2.90 and 1 at 3.04 Å), 1 Pu at 3.26 Å and 3 Rb (2 at 3.72 and 1 at 3.87 Å)", "Te2": "1 Hg at 2.85 Å, 2 Pu at 3.21 Å and 4 Rb (2 at 3.77 and 2 at 3.80 Å)"}, "lowest_mixture_of_other_formulas": [{"formula": "Rb2Hg3Te4", "space_group": "Pbcn", "share_of_atoms": 0.5, "formation_energy_eV_per_atom": -0.601, "structure_is_from": "the Materials Project"}, {"formula": "RbPuTe2", "space_group": "R-3m", "share_of_atoms": 0.444, "formation_energy_eV_per_atom": -1.453, "structure_is_by_analogy": true}, {"formula": "Hg", "share_of_atoms": 0.056}], "energy_above_that_mixture_meV_per_atom": 57}, "structure": {"cell": {"a": 16.771, "b": 4.764, "c": 8.509, "beta": 108.82}, "sites": [["Rb", "4i", 0.1304, 0, 0.5784], ["Hg", "4i", 0.3349, 0, 0.0153], ["Pu", "2a", 0, 0, 0], ["Te", "4i", 0.2026, 0, 0.1894], ["Te", "4i", 0.4994, 0, 0.2533]], "relaxed_in": "r²SCAN+rVV10", "before_relaxation": {"source": "a calculated one from the Alexandria database", "space_group": "C2/m", "cell": {"a": 17.018, "b": 4.783, "c": 8.665, "beta": 108.22}, "sites": [["Rb", "4i", 0.1303, 0, 0.5767], ["Hg", "4i", 0.3358, 0, 0.018], ["Pu", "2a", 0, 0, 0], ["Te", "4i", 0.2009, 0, 0.1871], ["Te", "4i", 0.4994, 0, 0.2486]]}}, "notes_on_the_results": {"notes": ["Through its 4 Te, Hg shares edges with 2 Hg and 2 Pu, and corners with 2 Hg (Hg–Te–Hg 111°) and 1 Pu. Through its 6 Te, Pu shares edges with 4 Hg and 2 Pu, and corners with 2 Hg. That count leaves out Rb.", "The formation energy is relative to bcc Rb, solid Hg, distorted δ-Pu (not its usual form, antiferromagnetic in r²SCAN+rVV10, unlike the real metal) and trigonal Te.", "The magnetic order is undecided, since an order that lay near or below parallel spins in rougher runs has no final run on this structure.", "A distortion to a lower symmetry strains the crystal by up to 0.4% and shifts atoms by up to 0.02 Å, which is averaged out in the structure that is given."]}, "run_times": {"relaxation_and_ground_state": ["The learned potential PET-OMat, first guess at the structure, which DFT may not use (9 atoms): 9 s on 4 vCPUs (Intel Xeon).", "r²SCAN+rVV10 single point (9 atoms, 36 k-points, spin-polarised): 2.2 min on 4 vCPUs (Intel Xeon).", "r²SCAN+rVV10 single point, 10 runs (spin-polarised): from 56 s (9 atoms, 192 k-points, light settings) to 7.8 min (18 atoms, 72 k-points, light settings) on 16 vCPUs (Intel Xeon), summing to 27 min.", "r²SCAN+rVV10 relaxation, 6 runs (spin-polarised): from 4.5 min (18 atoms, 144 k-points, 2 steps) to 24 min (18 atoms, 72 k-points, 6 steps) on 16 vCPUs, summing to 78 min.", "r²SCAN+rVV10 single point with band energies (9 atoms, 324 k-points, bands at 370 k-points, spin-polarised): 3.0 min on 16 vCPUs (AMD EPYC).", "r²SCAN+rVV10 single point with density of states (9 atoms, 72 k-points, 576-point k-mesh for the density of states, spin-polarised): 64 s on 16 vCPUs (AMD EPYC).", "r²SCAN+rVV10+SOC single point with density of states (9 atoms, 72 k-points, 576-point k-mesh for the density of states): 17 min on 16 vCPUs (Intel Xeon).", "Together these used 34 vCPU-hours."]}}